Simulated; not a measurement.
{"formula": "NpBr4F", "space_group": "I4/m", "property": "magnetic ordering temperature, exchange couplings and magnons", "method": {"name": "r²SCAN+rVV10 fit to collinear orders' energies, with a classical Monte Carlo", "program": "The DFT code and UppASD 6.0.2", "known_error": "Our tests had too few crystals with such spins to give its error."}, "notes": ["These values belong to the calculated collinear order, which may well not be the real one, and another order would have others.", "The couplings are from the energies of collinear orders, with the relaxed crystal held. 12 runs were made, in cells of up to 24 atoms. The k-meshes have 15 to 36 points. The order's distortion, which is averaged out of the structure, is left out of these runs too. It lowers the calculated order, so the model can understate that order's stability and its ordering temperature.", "The Curie–Weiss temperature is much rougher than an ordering temperature, and can have the wrong sign where couplings compete.", "With the same couplings, quantum spins S would have mean-field and Curie–Weiss temperatures (S + 1)/S times as large as these classical ones.", "The remaining notes are on the crystal's structure and ground state.", "A partly filled 5f shell has several states in r²SCAN, and a calculation can end in one that is up to 0.1 eV per atom above the lowest, with another gap and another ranking of the magnetic orders.", "The ground state's moments on neptunium are the spins alone, without the orbital moments that spin–orbit coupling brings. The real moments on neptunium, and their order, may be quite different, or they may vanish.", "r²SCAN puts the filled 5f levels of neptunium too high and the empty ones too low, so the real gap may be much wider than r²SCAN's, as it was by 1.5 to 2 eV in our tests of three dioxides.", "r²SCAN+rVV10 can choose the wrong magnetic order, or give one to a crystal that really has none."], "caution": "Some of these results are doubtful; see the notes after them.", "values": {"curie_temperature_K": null}, "structure": {"cell": {"a": 9.21, "c": 4.462}, "sites": [["Np", "2a", 0, 0, 0], ["Br", "8h", 0.0749, 0.2755, 0], ["F", "2b", 0, 0, 0.5]], "relaxed_in": "r²SCAN+rVV10", "starting_structure": "a calculated one from the Alexandria database"}, "ground_state": {"method": "r²SCAN+rVV10", "program": "dft", "energy_above_hull_meV_per_atom": 63, "magnetic_order": "ferromagnetic", "kind_of_order_is_decided_in_this_method": false}, "notes_on_the_results": {"notes": ["The fit is too poor for any of the figures below to be given as a value. Such a misfit comes from couplings of more than two spins, from orbitals that are filled differently in different orders, or from longer couplings than could be fitted.", "They are fitted to E = −Σ J e·e over pairs of unit vectors, so a positive J favours parallel spins. There are 3 couplings, out to 8.9 Å, which take in those of longer bonds. Of the couplings, 1 is too small to tell from none, and taken as none. The fit misses the energies by 0.64 meV per spin, where those energies span 4.8 meV per spin. The spins are Np 2.0 μB, by the orders' net moments. Spin–orbit coupling is left out, and the functional describes the f moments of Np badly, so what follows may be far from the truth.", "The chief couplings in meV, each with the first atom's number of such neighbours: Np–Np −1.57 (2 at 4.46 Å), +0.24 (8 at 6.88 Å).", "All of one atom's couplings add up to: Np −1.22 meV.", "Cooled in UppASD, the model ends in a spiral with a period of about 9.9 Å, 2.3 meV per spin below this order. In that state the Np–Np pairs at 4.46 Å that are parallel in this order have a mean cosine of −0.95, and the Np–Np pairs at 6.88 Å that are parallel in this order have a mean cosine of +0.16.", "In a classical Monte Carlo (UppASD) the cooled state orders at 2.9 K, against 13 K in mean field. That state isn't the collinear order that was calculated. The Curie–Weiss temperature is −4.7 K for these classical spins.", "The remaining notes are on the crystal's structure and ground state.", "The magnetic order is undecided, since an order that lay near or below parallel spins in rougher runs has no final run on this structure.", "A distortion to a lower symmetry shifts atoms by up to 0.02 Å, which is averaged out in the structure that is given."]}, "run_times": {"this_property": ["r²SCAN+rVV10 single point, 10 runs (spin-polarised): from 42 s (12 atoms, 36 k-points) to 4.9 min (24 atoms, 18 k-points) on 16 vCPUs, summing to 26 min.", "r²SCAN+rVV10 single point, 2 runs (12 atoms, 24 k-points, spin-polarised): 1.8 to 2.3 min each on 4 vCPUs (Intel Xeon).", "UppASD, classical Heisenberg Monte Carlo temperature scan with the model's ground state (2 spins and 10 couplings per cell, supercells of some thousands of spins): 35 s on 16 vCPUs (AMD EPYC).", "Together these used 7.4 vCPU-hours."]}}